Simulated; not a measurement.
{"material": "YZn₁₂ on AlP(001)", "family": "metallic compounds on III–V and II–VI semiconductors", "design": {"semiconductor": "AlP", "face": "(001)", "contact": "YZn12"}, "name": "YZn₁₂ on AlP(001)", "semiconductor": "AlP", "semiconductor_face": "(001)", "contact": "YZn12", "contact_structure": "relaxed from COD 1527707", "contact_space_group": "I4/mmm", "spin": "none, so any magnetic order is left out", "terminating_element": null, "segregated_element": null, "method": "Periodic cells of alternating semiconductor and contact, each with two interfaces and its own orientation of the contact, which takes the strain. The learned potential PET-MAD chose each cell's endings and arrangement. Our DFT code then relaxed all but the semiconductor's middle in r²SCAN (PAW, 480 eV). A barrier joins r²SCAN's Fermi level to the bulk's HSE06 band edges through the electrostatic potential in that middle, with spin–orbit coupling in the valence edge. It and the interface energy are means of the cell's two interfaces. The interface energy is against the bulk semiconductor and the strained contact, whose strain energy is the learned potential's, at the chemical potentials given, which are in the middle of any range that is left free, and against the pure element for any added atoms. That with no reservoir has each cell at the potentials that favour it least, of those that the two crystals allow. A relaxation has settled once its forces are under 0.12 eV/Å and the next step promises under 0.03 eV, or once they are under 0.35 eV/Å and two steps have gained under 0.03 eV.", "check_against_measurements": {"summary": "This method failed its comparison with measurements on such contacts. Against 47 published barriers of cleanly laid contacts on III–V crystals, nearly all pure metals and two on an antimony-covered face, it was 0.30 eV off (root mean square), and 0.19 eV too low on average. The difference between two contacts on one crystal was 0.22 eV off, which is worse than the 0.17 eV of predicting none, though the difference between two semiconductors under one metal did beat that. These compounds, the ordered alloys and interface energies are unchecked. So these values are this method's, and aren't known to be a real contact's.", "properties": {}}, "notes": ["every interface is clean and at 0 K; the search lets the outer 3 to 4 Å of each crystal mix, which for a reactive metal can take up most or all of the contact, as that may be only 11 Å thick", "the search is short and can miss the lowest arrangement, and the barriers have no image lowering or band bending", "the k-mesh is shifted to leave out the zone's centre, so states at a band's very edge aren't sampled; a negative barrier means that the Fermi level lies in the band, and its size is rough", "VASP supplied the band edges' small steps from the k-mesh to the true extrema, and the spin–orbit shift"], "caution": "Some of these results are doubtful; see the notes after them.", "electron_barrier_eV": 0.56, "hole_barrier_eV": 1.69, "hse06_band_gap_eV": 2.26, "interface_energy_J_per_m2": 0.76, "interface_energy_with_no_reservoir_J_per_m2": 1.66, "values_are": "means over the cells", "cells_without_a_result": 0, "barrier_standard_error_eV": 0.13, "barrier_standard_error_is": "from these cells' scatter", "chemical_potentials_against_the_elements_eV": {"Al": -0.75, "P": -0.75, "Y": -1.42, "Zn": -0.12}, "cells": [{"contact_face": "(310)", "contact_strains_percent": [6.5, -1.0], "area_angstrom2": 74.9, "formula": "Al40P45Y8Zn52", "electron_barrier_eV": 0.52, "hole_barrier_eV": 1.74, "interface_energy_J_per_m2": 0.76, "rough_electron_barriers_at_the_semiconductors_upper_and_lower_faces_from_the_field_in_its_middle_eV": [0.57, 0.47], "k_mesh": [6, 2, 1], "largest_force_eV_per_angstrom": 0.065, "relaxation_settled": true, "thickest_mixed_layer_angstrom": 0.3, "contact_atoms": 60, "contact_atoms_over_3.6_angstrom_from_the_semiconductors": 40, "structure_from_the_learned_potential": {"lattice_angstrom": [[3.869, 3.869, 0.0], [-11.608, 7.738, 0.0], [4.476, -2.62, 36.539]], "species": ["Zn", "Zn", "Zn", "Zn", "Zn", "Zn", "Zn", "Zn", "Zn", "Zn", "Zn", "Zn", "Y", "Zn", "Zn", "Y", "P", "Y", "P", "P", "P", "P", "Al", "Al", "Al", "Al", "Al", "P", "P", "P", "P", "P", "Al", "Al", "Al", "Al", "Al", "P", "P", "P", "P", "P", "Al", "Al", "Al", "Al", "Al", "P", "P", "P", "P", "P", "Al", "Al", "Al", "Al", "Al", "P", "P", "P", "P", "P", "Al", "Al", "Al", "Al", "Al", "P", "P", "P", "P", "P", "Al", "Al", "Al", "Al", "Al", "P", "P", "P", "P", "P", "Al", "Al", "Al", "Al", "Al", "P", "P", "P", "P", "P", "Al", "Al", "Al", "Al", "Al", "P", "P", "P", "P", "P", "Y", "Zn", "Zn", "Y", "Zn", "Zn", "Zn", "Zn", "Zn", "Zn", "Zn", "Zn", "Zn", "Zn", "Y", "Zn", "Zn", "Zn", "Zn", "Zn", "Zn", "Zn", "Zn", "Zn", "Zn", "Zn", "Zn", "Zn", "Y", "Zn", "Zn", "Zn", "Zn", "Zn", "Zn", "Zn", "Zn", "Zn", "Zn", "Zn", "Zn", "Y", "Zn"], "cartesian_positions_angstrom": [[-3.504, 6.955, -15.143], [-5.268, 9.003, -14.497], [-6.145, 6.63, -14.398], [-0.186, 4.272, -14.149], [0.481, 1.784, -13.744], [2.323, 3.767, -13.572], [-6.765, 10.817, -13.661], [-4.513, 4.812, -13.507], [-3.116, 8.496, -13.215], [-1.902, 6.091, -13.08], [-8.328, 6.796, -12.74], [-8.507, 9.275, -12.423], [-2.424, 2.854, -12.409], [0.546, 3.858, -11.7], [3.766, 3.93, -11.414], [-5.681, 7.694, -11.571], [-3.331, 5.713, -11.022], [-5.479, 4.048, -10.671], [-7.734, 5.774, -10.529], [0.012, 2.05, -10.281], [0.12, 5.729, -10.211], [-7.63, 9.613, -10.218], [-1.942, 5.484, -9.042], [1.984, 1.95, -8.927], [-5.684, 9.793, -8.853], [-1.865, 1.909, -8.834], [-6.782, 5.84, -8.358], [-1.944, 7.634, -7.689], [-5.787, 7.787, -7.558], [-9.688, 7.817, -7.496], [1.97, 3.844, -7.51], [-1.951, 3.81, -7.448], [-11.606, 7.739, -6.127], [-3.864, 7.712, -6.176], [-7.742, 7.765, -6.145], [0.035, 3.87, -6.139], [-3.924, 3.863, -6.158], [0.0, 1.935, -4.788], [-7.738, 5.804, -4.788], [-7.738, 9.673, -4.788], [0.0, 5.804, -4.788], [-3.869, 5.804, -4.788], [-5.804, 9.673, -3.42], [-1.935, 5.804, -3.42], [-5.804, 5.804, -3.42], [-9.673, 9.673, -3.42], [-1.935, 1.935, -3.42], [-9.673, 7.738, -2.052], [-5.804, 3.869, -2.052], [-5.804, 7.738, -2.052], [1.935, 3.869, -2.052], [-1.935, 3.869, -2.052], [-3.869, 7.738, -0.684], [0.0, 3.869, -0.684], [-3.869, 3.869, -0.684], [-7.738, 7.738, -0.684], [0.0, 0.0, -0.684], [-7.738, 5.804, 0.684], [0.0, 5.804, 0.684], [-3.869, 5.804, 0.684], [-7.738, 9.673, 0.684], [0.0, 1.935, 0.684], [-1.935, 5.804, 2.052], [-9.673, 9.673, 2.052], [-1.935, 1.935, 2.052], [-5.804, 5.804, 2.052], [-5.804, 9.673, 2.052], [-5.804, 3.869, 3.42], [1.935, 3.869, 3.42], [-1.935, 3.869, 3.42], [-5.804, 7.738, 3.42], [-9.673, 7.738, 3.42], [0.0, 3.869, 4.788], [-7.738, 7.738, 4.788], [0.0, 0.0, 4.788], [-3.869, 3.869, 4.788], [-3.869, 7.738, 4.788], [0.023, 5.807, 6.173], [-7.76, 9.679, 6.168], [0.015, 1.938, 6.159], [-3.866, 5.796, 6.17], [-7.76, 5.799, 6.16], [-5.822, 5.76, 7.501], [-1.917, 5.788, 7.518], [-5.83, 9.722, 7.523], [-1.898, 1.916, 7.531], [1.924, 1.958, 7.556], [-5.888, 7.721, 8.801], [-1.823, 3.86, 8.897], [-1.946, 7.702, 8.945], [-9.739, 7.776, 8.936], [1.976, 3.888, 8.961], [-4.034, 7.624, 10.166], [-3.759, 3.872, 10.179], [-7.77, 7.75, 10.214], [0.087, 3.957, 10.353], [-0.009, 0.071, 10.409], [-7.753, 5.767, 11.496], [-3.85, 5.74, 11.688], [-7.646, 9.633, 11.68], [-0.075, 2.056, 11.787], [0.005, 5.864, 11.848], [-5.91, 3.984, 12.437], [-5.693, 9.584, 13.04], [2.067, 2.154, 12.988], [-1.993, 4.008, 13.115], [-7.626, 7.506, 13.3], [1.344, 4.655, 13.614], [-5.251, 7.282, 14.277], [-0.063, 1.602, 14.186], [-0.463, 6.291, 14.873], [-2.875, 6.896, 14.993], [-4.815, 4.86, 14.985], [-9.756, 7.82, 14.802], [-6.924, 9.029, 15.285], [2.562, 3.117, 15.402], [-7.705, 5.837, 15.932], [0.012, 3.939, 15.796], [-1.974, 2.016, 15.813], [-2.497, 4.636, 16.102], [-4.621, 6.607, 16.721], [0.414, 1.619, 16.823], [-1.859, 7.677, 17.212], [-6.812, 10.746, 17.178], [-8.701, 8.748, 17.145], [-0.04, 6.028, 17.626], [-6.23, 8.296, 17.746], [-1.332, 3.215, 17.967], [-3.414, 4.958, 18.466], [-5.879, 5.965, 18.784], [1.939, 3.92, 18.501], [-3.888, 7.806, 18.781], [-8.477, 6.572, 18.823], [-10.314, 8.472, 19.166], [-1.534, 7.478, 19.807], [-7.717, 9.547, 19.564], [-1.067, 4.948, 19.802], [-2.909, 2.854, 20.089], [-5.845, 8.127, 20.498], [-0.405, 2.391, 20.213], [-7.191, 5.333, 20.811], [-9.057, 7.107, 21.252], [-0.082, 0.047, 21.232], [-3.892, 5.9, 21.339], [1.925, 1.946, 21.375]]}, "structure_relaxed_in_r2scan": {"lattice_angstrom": [[3.869, 3.869, 0.0], [-11.608, 7.738, 0.0], [4.47, -2.624, 36.559]], "species": ["Zn", "Zn", "Zn", "Zn", "Zn", "Zn", "Zn", "Zn", "Zn", "Zn", "Zn", "Zn", "Y", "Zn", "Zn", "Y", "P", "Y", "P", "P", "P", "P", "Al", "Al", "Al", "Al", "Al", "P", "P", "P", "P", "P", "Al", "Al", "Al", "Al", "Al", "P", "P", "P", "P", "P", "Al", "Al", "Al", "Al", "Al", "P", "P", "P", "P", "P", "Al", "Al", "Al", "Al", "Al", "P", "P", "P", "P", "P", "Al", "Al", "Al", "Al", "Al", "P", "P", "P", "P", "P", "Al", "Al", "Al", "Al", "Al", "P", "P", "P", "P", "P", "Al", "Al", "Al", "Al", "Al", "P", "P", "P", "P", "P", "Al", "Al", "Al", "Al", "Al", "P", "P", "P", "P", "P", "Y", "Zn", "Zn", "Y", "Zn", "Zn", "Zn", "Zn", "Zn", "Zn", "Zn", "Zn", "Zn", "Zn", "Y", "Zn", "Zn", "Zn", "Zn", "Zn", "Zn", "Zn", "Zn", "Zn", "Zn", "Zn", "Zn", "Zn", "Y", "Zn", "Zn", "Zn", "Zn", "Zn", "Zn", "Zn", "Zn", "Zn", "Zn", "Zn", "Zn", "Y", "Zn"], "cartesian_positions_angstrom": [[-3.524, 6.924, -15.101], [-5.268, 9.019, -14.485], [-6.138, 6.612, -14.417], [-0.188, 4.262, -14.134], [0.467, 1.779, -13.732], [2.317, 3.749, -13.563], [-6.768, 10.842, -13.677], [-4.534, 4.779, -13.517], [-3.128, 8.512, -13.188], [-1.905, 6.084, -13.053], [-8.334, 6.808, -12.712], [-8.426, 9.271, -12.411], [-2.453, 2.837, -12.417], [0.545, 3.855, -11.667], [3.688, 3.945, -11.41], [-5.674, 7.694, -11.591], [-3.304, 5.685, -11.016], [-5.464, 4.057, -10.671], [-7.731, 5.764, -10.54], [0.028, 2.047, -10.26], [0.144, 5.72, -10.196], [-7.642, 9.634, -10.2], [-1.895, 5.483, -9.048], [1.982, 1.944, -8.916], [-5.683, 9.789, -8.872], [-1.848, 1.918, -8.83], [-6.787, 5.832, -8.349], [-1.939, 7.623, -7.688], [-5.784, 7.788, -7.565], [-9.688, 7.805, -7.49], [1.972, 3.845, -7.506], [-1.943, 3.823, -7.449], [-11.608, 7.738, -6.136], [-3.86, 7.722, -6.197], [-7.734, 7.759, -6.165], [0.038, 3.871, -6.149], [-3.917, 3.866, -6.174], [0.0, 1.935, -4.788], [-7.738, 5.804, -4.788], [-7.738, 9.673, -4.788], [0.0, 5.804, -4.788], [-3.869, 5.804, -4.788], [-5.804, 9.673, -3.42], [-1.935, 5.804, -3.42], [-5.804, 5.804, -3.42], [-9.673, 9.673, -3.42], [-1.935, 1.935, -3.42], [-9.673, 7.738, -2.052], [-5.804, 3.869, -2.052], [-5.804, 7.738, -2.052], [1.935, 3.869, -2.052], [-1.935, 3.869, -2.052], [-3.869, 7.738, -0.684], [0.0, 3.869, -0.684], [-3.869, 3.869, -0.684], [-7.738, 7.738, -0.684], [0.0, 0.0, -0.684], [-7.738, 5.804, 0.684], [0.0, 5.804, 0.684], [-3.869, 5.804, 0.684], [-7.738, 9.673, 0.684], [0.0, 1.935, 0.684], [-1.935, 5.804, 2.052], [-9.673, 9.673, 2.052], [-1.935, 1.935, 2.052], [-5.804, 5.804, 2.052], [-5.804, 9.673, 2.052], [-5.804, 3.869, 3.42], [1.935, 3.869, 3.42], [-1.935, 3.869, 3.42], [-5.804, 7.738, 3.42], [-9.673, 7.738, 3.42], [0.0, 3.869, 4.788], [-7.738, 7.738, 4.788], [0.0, 0.0, 4.788], [-3.869, 3.869, 4.788], [-3.869, 7.738, 4.788], [0.029, 5.806, 6.162], [-7.754, 9.679, 6.159], [0.021, 1.938, 6.146], [-3.86, 5.797, 6.161], [-7.754, 5.799, 6.152], [-5.816, 5.758, 7.506], [-1.91, 5.791, 7.522], [-5.822, 9.721, 7.526], [-1.889, 1.919, 7.532], [1.928, 1.963, 7.557], [-5.872, 7.722, 8.791], [-1.81, 3.86, 8.876], [-1.928, 7.704, 8.927], [-9.735, 7.779, 8.917], [1.987, 3.892, 8.945], [-4.008, 7.621, 10.154], [-3.741, 3.864, 10.174], [-7.766, 7.768, 10.203], [0.095, 3.969, 10.346], [0.003, 0.07, 10.414], [-7.773, 5.774, 11.45], [-3.802, 5.739, 11.639], [-7.641, 9.633, 11.684], [-0.045, 2.072, 11.748], [0.02, 5.871, 11.835], [-5.892, 4.051, 12.457], [-5.68, 9.592, 13.047], [2.052, 2.135, 12.977], [-1.993, 4.02, 13.103], [-7.578, 7.438, 13.288], [1.261, 4.662, 13.66], [-5.285, 7.314, 14.345], [-0.12, 1.544, 14.146], [-0.491, 6.316, 14.947], [-2.904, 6.87, 14.946], [-4.829, 4.895, 14.988], [-9.705, 7.86, 14.79], [-6.945, 9.038, 15.288], [2.542, 3.081, 15.429], [-7.717, 5.847, 15.946], [0.001, 3.926, 15.783], [-1.97, 2.017, 15.834], [-2.509, 4.658, 16.135], [-4.575, 6.606, 16.753], [0.418, 1.627, 16.825], [-1.874, 7.667, 17.196], [-6.787, 10.763, 17.143], [-8.707, 8.756, 17.167], [-0.058, 6.01, 17.647], [-6.235, 8.293, 17.746], [-1.323, 3.233, 17.98], [-3.445, 4.937, 18.514], [-5.885, 5.948, 18.781], [1.943, 3.92, 18.514], [-3.902, 7.804, 18.825], [-8.464, 6.589, 18.826], [-10.337, 8.457, 19.167], [-1.561, 7.487, 19.869], [-7.691, 9.585, 19.56], [-1.07, 4.952, 19.822], [-2.923, 2.846, 20.078], [-5.865, 8.104, 20.539], [-0.407, 2.383, 20.221], [-7.211, 5.347, 20.826], [-9.074, 7.087, 21.271], [-0.098, 0.032, 21.238], [-3.9, 5.905, 21.381], [1.911, 1.917, 21.405]]}}, {"contact_face": "(110)", "contact_strains_percent": [6.5, 3.3], "area_angstrom2": 104.8, "formula": "Al56P63Y11Zn82", "electron_barrier_eV": 0.81, "hole_barrier_eV": 1.45, "interface_energy_J_per_m2": 0.72, "rough_electron_barriers_at_the_semiconductors_upper_and_lower_faces_from_the_field_in_its_middle_eV": [0.89, 0.73], "k_mesh": [6, 2, 1], "largest_force_eV_per_angstrom": 0.037, "relaxation_settled": true, "thickest_mixed_layer_angstrom": 0.0, "contact_atoms": 93, "contact_atoms_over_3.6_angstrom_from_the_semiconductors": 71, "structure_from_the_learned_potential": {"lattice_angstrom": [[3.869, 3.869, 0.0], [-15.477, 11.608, 0.0], [-6.845, 2.691, 38.214]], "species": ["Zn", "Zn", "Zn", "Zn", "Zn", "Zn", "Zn", "Zn", "Zn", "Zn", "Zn", "Zn", "Zn", "Zn", "Zn", "Zn", "Zn", "Zn", "Zn", "Zn", "Zn", "Y", "Y", "Zn", "Zn", "Zn", "Y", "Y", "Y", "P", "P", "P", "P", "P", "P", "P", "Al", "Al", "Al", "Al", "Al", "Al", "Al", "P", "P", "P", "P", "P", "P", "P", "Al", "Al", "Al", "Al", "Al", "Al", "Al", "P", "P", "P", "P", "P", "P", "P", "Al", "Al", "Al", "Al", "Al", "Al", "Al", "P", "P", "P", "P", "P", "P", "P", "Al", "Al", "Al", "Al", "Al", "Al", "Al", "P", "P", "P", "P", "P", "P", "P", "Al", "Al", "Al", "Al", "Al", "Al", "Al", "P", "P", "P", "P", "P", "P", "P", "Al", "Al", "Al", "Al", "Al", "Al", "Al", "P", "P", "P", "P", "P", "P", "P", "Al", "Al", "Al", "Al", "Al", "Al", "Al", "P", "P", "P", "P", "P", "P", "P", "Al", "Al", "Al", "Al", "Al", "Al", "Al", "P", "P", "P", "P", "P", "P", "P", "Zn", "Zn", "Zn", "Zn", "Y", "Y", "Zn", "Zn", "Zn", "Zn", "Y", "Zn", "Zn", "Zn", "Zn", "Zn", "Zn", "Zn", "Zn", "Zn", "Zn", "Zn", "Zn", "Zn", "Zn", "Zn", "Zn", "Zn", "Zn", "Zn", "Zn", "Zn", "Zn", "Zn", "Zn", "Zn", "Zn", "Zn", "Zn", "Zn", "Zn", "Zn", "Zn", "Zn", "Zn", "Zn", "Zn", "Zn", "Zn", "Y", "Y", "Y", "Zn", "Zn", "Zn", "Zn", "Zn", "Zn", "Zn", "Zn", "Zn", "Zn", "Zn", "Zn"], "cartesian_positions_angstrom": [[-3.241, 9.266, -15.503], [-5.123, 7.368, -15.418], [-11.438, 9.939, -15.659], [1.52, 4.558, -15.467], [-0.466, 2.649, -15.454], [-9.575, 11.808, -15.448], [1.755, 1.728, -14.537], [-4.658, 4.831, -14.682], [-8.155, 7.582, -14.468], [-0.54, 6.019, -14.786], [-10.108, 14.237, -14.145], [-7.182, 11.286, -14.315], [-9.51, 9.723, -13.914], [-3.024, 7.442, -13.718], [-11.648, 11.869, -13.974], [-5.09, 9.181, -13.565], [3.394, 4.417, -13.664], [-2.183, 2.478, -13.607], [-2.369, 4.954, -13.557], [-11.79, 9.622, -12.972], [-7.383, 9.262, -12.728], [-6.133, 6.419, -12.474], [0.367, 3.714, -12.454], [3.238, 2.096, -12.564], [-15.438, 11.732, -11.193], [-3.643, 7.871, -11.357], [-0.554, 7.329, -11.928], [-9.669, 7.702, -11.529], [-9.758, 11.664, -11.56], [-4.017, 5.777, -10.391], [0.071, 2.122, -10.214], [-11.548, 9.676, -10.457], [-11.533, 13.446, -10.241], [-7.806, 9.736, -10.379], [0.031, 5.46, -10.226], [-7.792, 5.999, -10.223], [-1.917, 1.923, -8.908], [-13.495, 13.563, -8.867], [-9.562, 13.642, -8.918], [-5.881, 9.61, -8.89], [-5.838, 5.826, -8.864], [-1.979, 5.714, -8.988], [-9.691, 9.675, -8.866], [-1.961, 7.688, -7.594], [-9.657, 11.651, -7.567], [-9.693, 7.718, -7.542], [-1.976, 3.853, -7.529], [1.985, 3.879, -7.498], [-13.507, 11.632, -7.506], [-5.815, 7.739, -7.487], [-7.744, 11.609, -6.147], [-3.847, 7.737, -6.156], [-7.754, 7.735, -6.141], [-0.002, 3.874, -6.176], [-3.904, 3.859, -6.17], [-11.584, 11.618, -6.148], [3.887, 3.869, -6.136], [-11.608, 9.673, -4.788], [-3.869, 9.673, -4.788], [-7.738, 9.673, -4.788], [0.0, 5.804, -4.788], [-3.869, 5.804, -4.788], [-11.608, 13.542, -4.788], [0.0, 1.935, -4.788], [-5.804, 9.673, -3.42], [-1.935, 5.804, -3.42], [-5.804, 5.804, -3.42], [-13.542, 13.542, -3.42], [-1.935, 1.935, -3.42], [-9.673, 9.673, -3.42], [-9.673, 13.542, -3.42], [-9.673, 7.738, -2.052], [-1.935, 7.738, -2.052], [-5.804, 7.738, -2.052], [1.935, 3.869, -2.052], [-1.935, 3.869, -2.052], [-9.673, 11.608, -2.052], [-13.542, 11.608, -2.052], [-3.869, 7.738, -0.684], [0.0, 3.869, -0.684], [-3.869, 3.869, -0.684], [-11.608, 11.608, -0.684], [3.869, 3.869, -0.684], [-7.738, 7.738, -0.684], [-7.738, 11.608, -0.684], [-3.869, 9.673, 0.684], [0.0, 5.804, 0.684], [-3.869, 5.804, 0.684], [-11.608, 13.542, 0.684], [0.0, 1.935, 0.684], [-7.738, 9.673, 0.684], [-11.608, 9.673, 0.684], [-1.935, 5.804, 2.052], [1.935, 1.935, 2.052], [-1.935, 1.935, 2.052], [-9.673, 9.673, 2.052], [-9.673, 13.542, 2.052], [-5.804, 5.804, 2.052], [-5.804, 9.673, 2.052], [-1.935, 7.738, 3.42], [1.935, 3.869, 3.42], [-1.935, 3.869, 3.42], [-9.673, 11.608, 3.42], [-13.542, 11.608, 3.42], [-5.804, 7.738, 3.42], [-9.673, 7.738, 3.42], [0.0, 3.869, 4.788], [-11.608, 11.608, 4.788], [3.869, 3.869, 4.788], [-7.738, 7.738, 4.788], [-7.738, 11.608, 4.788], [-3.869, 3.869, 4.788], [-3.869, 7.738, 4.788], [-0.001, 5.789, 6.182], [-11.628, 13.555, 6.163], [-0.017, 1.947, 6.179], [-7.722, 9.671, 6.146], [-11.62, 9.681, 6.138], [-3.859, 5.788, 6.169], [-3.846, 9.67, 6.151], [-9.674, 9.667, 7.465], [-5.776, 9.647, 7.502], [-9.68, 13.595, 7.498], [1.917, 1.992, 7.543], [-5.793, 5.753, 7.544], [-1.936, 5.756, 7.566], [-1.947, 1.944, 7.575], [-9.671, 11.623, 8.799], [-9.666, 7.746, 8.835], [-5.752, 7.715, 8.868], [-13.56, 11.66, 8.895], [-1.944, 7.677, 8.936], [1.952, 3.894, 8.993], [-1.996, 3.84, 9.005], [-7.752, 11.614, 10.146], [-7.711, 7.714, 10.162], [-11.572, 11.694, 10.157], [-3.863, 7.643, 10.333], [-0.027, 3.854, 10.325], [0.045, 0.026, 10.362], [-3.962, 3.878, 10.415], [-7.727, 9.683, 11.53], [-11.678, 9.7, 11.475], [-7.632, 5.81, 11.494], [-11.208, 13.545, 11.719], [0.214, 1.951, 11.772], [-0.186, 5.753, 11.793], [-4.156, 5.778, 11.81], [-5.675, 9.876, 12.649], [-9.761, 9.479, 12.666], [-1.918, 1.907, 12.67], [-12.104, 11.692, 12.82], [-6.238, 6.327, 13.746], [-9.165, 12.958, 13.827], [-3.093, 5.117, 13.761], [-12.355, 14.288, 13.72], [-1.18, 6.928, 13.81], [-14.314, 12.337, 13.911], [0.02, 3.834, 13.868], [-7.713, 9.648, 14.11], [-9.674, 7.731, 14.625], [-5.303, 9.107, 15.028], [-10.148, 10.208, 15.044], [-1.081, 0.923, 15.042], [-2.752, 2.947, 15.026], [-3.343, 7.378, 15.076], [-12.097, 12.002, 15.243], [-1.63, 5.347, 15.927], [-10.797, 14.38, 15.932], [-7.628, 8.105, 16.131], [1.658, 2.355, 15.94], [-7.801, 11.136, 16.16], [-4.771, 4.745, 15.865], [-0.899, 2.814, 16.833], [-10.106, 11.898, 16.949], [-3.42, 9.325, 16.801], [0.931, 4.868, 16.797], [-12.048, 9.984, 16.807], [-5.27, 7.334, 16.878], [-2.772, 6.8, 17.674], [-0.46, 0.249, 17.639], [-9.548, 9.155, 17.547], [-12.578, 12.581, 17.713], [-5.899, 10.077, 17.576], [-3.433, 3.519, 17.623], [0.99, 2.917, 18.527], [-8.069, 11.952, 18.567], [-5.37, 5.364, 18.494], [-0.966, 4.82, 18.471], [-10.07, 13.897, 18.535], [-7.289, 7.367, 18.583], [-14.206, 12.264, 19.751], [-7.709, 9.657, 19.839], [-1.211, 7.026, 19.812], [-3.154, 5.139, 19.779], [-12.28, 14.205, 19.844], [-9.628, 7.716, 19.766], [-1.91, 1.911, 19.736], [-10.976, 10.959, 19.808], [-4.442, 8.333, 19.81], [0.99, 2.816, 21.142], [-8.107, 11.984, 21.04], [-5.387, 5.379, 21.08], [-0.96, 4.783, 21.07], [-10.05, 13.952, 21.141], [-7.354, 7.378, 21.129], [-3.443, 3.565, 21.844], [-12.666, 12.555, 22.002], [-5.822, 10.162, 21.972], [-0.214, 0.395, 21.898], [-9.544, 9.184, 21.987], [-2.818, 6.596, 22.018]]}, "structure_relaxed_in_r2scan": {"lattice_angstrom": [[3.869, 3.869, 0.0], [-15.477, 11.608, 0.0], [-6.831, 2.714, 38.31]], "species": ["Zn", "Zn", "Zn", "Zn", "Zn", "Zn", "Zn", "Zn", "Zn", "Zn", "Zn", "Zn", "Zn", "Zn", "Zn", "Zn", "Zn", "Zn", "Zn", "Zn", "Zn", "Y", "Y", "Zn", "Zn", "Zn", "Y", "Y", "Y", "P", "P", "P", "P", "P", "P", "P", "Al", "Al", "Al", "Al", "Al", "Al", "Al", "P", "P", "P", "P", "P", "P", "P", "Al", "Al", "Al", "Al", "Al", "Al", "Al", "P", "P", "P", "P", "P", "P", "P", "Al", "Al", "Al", "Al", "Al", "Al", "Al", "P", "P", "P", "P", "P", "P", "P", "Al", "Al", "Al", "Al", "Al", "Al", "Al", "P", "P", "P", "P", "P", "P", "P", "Al", "Al", "Al", "Al", "Al", "Al", "Al", "P", "P", "P", "P", "P", "P", "P", "Al", "Al", "Al", "Al", "Al", "Al", "Al", "P", "P", "P", "P", "P", "P", "P", "Al", "Al", "Al", "Al", "Al", "Al", "Al", "P", "P", "P", "P", "P", "P", "P", "Al", "Al", "Al", "Al", "Al", "Al", "Al", "P", "P", "P", "P", "P", "P", "P", "Zn", "Zn", "Zn", "Zn", "Y", "Y", "Zn", "Zn", "Zn", "Zn", "Y", "Zn", "Zn", "Zn", "Zn", "Zn", "Zn", "Zn", "Zn", "Zn", "Zn", "Zn", "Zn", "Zn", "Zn", "Zn", "Zn", "Zn", "Zn", "Zn", "Zn", "Zn", "Zn", "Zn", "Zn", "Zn", "Zn", "Zn", "Zn", "Zn", "Zn", "Zn", "Zn", "Zn", "Zn", "Zn", "Zn", "Zn", "Zn", "Y", "Y", "Y", "Zn", "Zn", "Zn", "Zn", "Zn", "Zn", "Zn", "Zn", "Zn", "Zn", "Zn", "Zn"], "cartesian_positions_angstrom": [[-3.229, 9.242, -15.526], [-5.132, 7.356, -15.465], [-11.498, 9.912, -15.647], [1.519, 4.563, -15.511], [-0.484, 2.639, -15.477], [-9.594, 11.749, -15.516], [1.776, 1.782, -14.56], [-4.63, 4.862, -14.678], [-8.154, 7.576, -14.506], [-0.549, 6.038, -14.789], [-10.088, 14.205, -14.192], [-7.193, 11.285, -14.307], [-9.477, 9.706, -13.928], [-3.017, 7.408, -13.741], [-11.655, 11.896, -14.011], [-5.103, 9.162, -13.612], [3.424, 4.397, -13.724], [-2.181, 2.439, -13.598], [-2.344, 4.93, -13.574], [-11.747, 9.669, -12.932], [-7.377, 9.235, -12.695], [-6.132, 6.398, -12.489], [0.36, 3.707, -12.413], [3.271, 2.107, -12.569], [-15.452, 11.768, -11.236], [-3.627, 7.866, -11.389], [-0.514, 7.35, -11.938], [-9.655, 7.679, -11.494], [-9.756, 11.666, -11.561], [-4.042, 5.801, -10.369], [0.076, 2.119, -10.177], [-11.535, 9.652, -10.445], [-11.536, 13.458, -10.26], [-7.814, 9.749, -10.36], [0.02, 5.482, -10.211], [-7.785, 5.984, -10.209], [-1.92, 1.928, -8.901], [-13.484, 13.568, -8.859], [-9.574, 13.643, -8.931], [-5.874, 9.606, -8.881], [-5.852, 5.825, -8.85], [-1.988, 5.735, -8.989], [-9.688, 9.678, -8.863], [-1.968, 7.692, -7.579], [-9.657, 11.654, -7.567], [-9.692, 7.721, -7.54], [-1.981, 3.864, -7.53], [1.98, 3.883, -7.492], [-13.5, 11.628, -7.505], [-5.818, 7.737, -7.476], [-7.745, 11.609, -6.154], [-3.853, 7.736, -6.155], [-7.759, 7.735, -6.144], [-0.007, 3.874, -6.182], [-3.904, 3.859, -6.173], [-11.58, 11.618, -6.151], [3.889, 3.872, -6.143], [-11.608, 9.673, -4.788], [-3.869, 9.673, -4.788], [-7.738, 9.673, -4.788], [0.0, 5.804, -4.788], [-3.869, 5.804, -4.788], [-11.608, 13.542, -4.788], [0.0, 1.935, -4.788], [-5.804, 9.673, -3.42], [-1.935, 5.804, -3.42], [-5.804, 5.804, -3.42], [-13.542, 13.542, -3.42], [-1.935, 1.935, -3.42], [-9.673, 9.673, -3.42], [-9.673, 13.542, -3.42], [-9.673, 7.738, -2.052], [-1.935, 7.738, -2.052], [-5.804, 7.738, -2.052], [1.935, 3.869, -2.052], [-1.935, 3.869, -2.052], [-9.673, 11.608, -2.052], [-13.542, 11.608, -2.052], [-3.869, 7.738, -0.684], [0.0, 3.869, -0.684], [-3.869, 3.869, -0.684], [-11.608, 11.608, -0.684], [3.869, 3.869, -0.684], [-7.738, 7.738, -0.684], [-7.738, 11.608, -0.684], [-3.869, 9.673, 0.684], [0.0, 5.804, 0.684], [-3.869, 5.804, 0.684], [-11.608, 13.542, 0.684], [0.0, 1.935, 0.684], [-7.738, 9.673, 0.684], [-11.608, 9.673, 0.684], [-1.935, 5.804, 2.052], [1.935, 1.935, 2.052], [-1.935, 1.935, 2.052], [-9.673, 9.673, 2.052], [-9.673, 13.542, 2.052], [-5.804, 5.804, 2.052], [-5.804, 9.673, 2.052], [-1.935, 7.738, 3.42], [1.935, 3.869, 3.42], [-1.935, 3.869, 3.42], [-9.673, 11.608, 3.42], [-13.542, 11.608, 3.42], [-5.804, 7.738, 3.42], [-9.673, 7.738, 3.42], [0.0, 3.869, 4.788], [-11.608, 11.608, 4.788], [3.869, 3.869, 4.788], [-7.738, 7.738, 4.788], [-7.738, 11.608, 4.788], [-3.869, 3.869, 4.788], [-3.869, 7.738, 4.788], [-0.002, 5.791, 6.174], [-11.628, 13.555, 6.158], [-0.02, 1.945, 6.171], [-7.721, 9.672, 6.141], [-11.619, 9.683, 6.132], [-3.861, 5.789, 6.163], [-3.845, 9.67, 6.145], [-9.675, 9.67, 7.464], [-5.775, 9.653, 7.502], [-9.679, 13.602, 7.496], [1.914, 1.989, 7.536], [-5.794, 5.757, 7.544], [-1.936, 5.759, 7.559], [-1.948, 1.941, 7.57], [-9.67, 11.63, 8.784], [-9.67, 7.751, 8.828], [-5.748, 7.72, 8.855], [-13.568, 11.664, 8.89], [-1.938, 7.679, 8.921], [1.952, 3.888, 8.974], [-1.989, 3.842, 8.984], [-7.758, 11.609, 10.144], [-7.708, 7.729, 10.15], [-11.571, 11.694, 10.141], [-3.864, 7.648, 10.322], [-0.023, 3.862, 10.301], [0.029, 0.02, 10.354], [-3.946, 3.875, 10.394], [-7.723, 9.686, 11.517], [-11.662, 9.711, 11.443], [-7.638, 5.821, 11.462], [-11.219, 13.542, 11.705], [0.156, 1.956, 11.746], [-0.17, 5.75, 11.749], [-4.152, 5.775, 11.775], [-5.664, 9.843, 12.662], [-9.764, 9.497, 12.663], [-1.953, 1.98, 12.748], [-12.086, 11.672, 12.832], [-6.235, 6.29, 13.703], [-9.143, 12.946, 13.798], [-3.031, 5.101, 13.689], [-12.347, 14.283, 13.716], [-1.145, 6.923, 13.797], [-14.315, 12.387, 13.844], [0.03, 3.837, 13.848], [-7.71, 9.632, 14.11], [-9.682, 7.741, 14.622], [-5.303, 9.093, 15.035], [-10.141, 10.237, 15.036], [-1.055, 0.899, 15.069], [-2.76, 2.979, 15.055], [-3.327, 7.3, 15.118], [-12.1, 12.041, 15.26], [-1.596, 5.38, 15.924], [-10.782, 14.413, 15.916], [-7.642, 8.062, 16.113], [1.638, 2.332, 15.935], [-7.807, 11.155, 16.153], [-4.68, 4.818, 15.855], [-0.918, 2.822, 16.84], [-10.108, 11.895, 16.974], [-3.408, 9.311, 16.802], [0.934, 4.842, 16.804], [-12.044, 9.973, 16.808], [-5.294, 7.349, 16.904], [-2.784, 6.786, 17.697], [-0.467, 0.232, 17.658], [-9.551, 9.141, 17.532], [-12.605, 12.561, 17.738], [-5.922, 10.054, 17.563], [-3.441, 3.504, 17.646], [0.968, 2.881, 18.532], [-8.08, 11.942, 18.592], [-5.368, 5.364, 18.509], [-0.97, 4.803, 18.496], [-10.085, 13.906, 18.541], [-7.295, 7.368, 18.611], [-14.208, 12.247, 19.814], [-7.714, 9.661, 19.86], [-1.208, 7.02, 19.834], [-3.164, 5.137, 19.817], [-12.303, 14.212, 19.868], [-9.629, 7.698, 19.783], [-1.922, 1.892, 19.767], [-10.99, 10.955, 19.828], [-4.442, 8.347, 19.844], [0.969, 2.831, 21.166], [-8.089, 11.978, 21.1], [-5.4, 5.373, 21.135], [-0.966, 4.768, 21.112], [-10.062, 13.944, 21.19], [-7.36, 7.398, 21.187], [-3.452, 3.558, 21.888], [-12.641, 12.586, 22.064], [-5.833, 10.178, 22.035], [-0.288, 0.355, 21.945], [-9.5, 9.241, 22.013], [-2.793, 6.621, 22.066]]}}, {"contact_face": "(100)", "contact_strains_percent": [6.5, -6.1], "area_angstrom2": 89.8, "formula": "Al48P54Y10Zn73", "electron_barrier_eV": 0.36, "hole_barrier_eV": 1.9, "interface_energy_J_per_m2": 0.8, "k_mesh": [6, 2, 1], "largest_force_eV_per_angstrom": 0.049, "relaxation_settled": true, "thickest_mixed_layer_angstrom": 0.0, "contact_atoms": 83, "contact_atoms_over_3.6_angstrom_from_the_semiconductors": 60, "structure_from_the_learned_potential": {"lattice_angstrom": [[3.869, 3.869, 0.0], [-11.608, 11.608, 0.0], [6.773, -3.993, 38.143]], "species": ["Zn", "Zn", "Zn", "Zn", "Zn", "Zn", "Zn", "Zn", "Zn", "Zn", "Zn", "Zn", "Zn", "Zn", "Zn", "Zn", "Zn", "Zn", "Y", "Zn", "Zn", "Zn", "Y", "Y", "P", "P", "P", "P", "P", "P", "Al", "Al", "Al", "Al", "Al", "Al", "P", "P", "P", "P", "P", "P", "Al", "Al", "Al", "Al", "Al", "Al", "P", "P", "P", "P", "P", "P", "Al", "Al", "Al", "Al", "Al", "Al", "P", "P", "P", "P", "P", "P", "Al", "Al", "Al", "Al", "Al", "Al", "P", "P", "P", "P", "P", "P", "Al", "Al", "Al", "Al", "Al", "Al", "P", "P", "P", "P", "P", "P", "Al", "Al", "Al", "Al", "Al", "Al", "P", "P", "P", "P", "P", "P", "Al", "Al", "Al", "Al", "Al", "Al", "P", "P", "P", "P", "P", "P", "Al", "Al", "Al", "Al", "Al", "Al", "P", "P", "P", "P", "P", "P", "Y", "Zn", "Y", "Zn", "Zn", "Y", "Zn", "Zn", "Zn", "Zn", "Zn", "Zn", "Zn", "Zn", "Zn", "Zn", "Zn", "Zn", "Zn", "Zn", "Zn", "Zn", "Zn", "Zn", "Zn", "Zn", "Zn", "Zn", "Zn", "Zn", "Zn", "Y", "Y", "Zn", "Zn", "Zn", "Zn", "Zn", "Zn", "Zn", "Zn", "Zn", "Zn", "Zn", "Zn", "Zn", "Zn", "Zn", "Zn", "Zn", "Zn", "Zn", "Zn", "Zn", "Zn", "Zn", "Zn", "Y", "Y"], "cartesian_positions_angstrom": [[-2.326, 5.126, -15.011], [0.83, 2.27, -14.566], [-5.605, 10.606, -14.226], [0.181, 4.651, -14.311], [-10.675, 11.47, -14.331], [-1.632, 2.698, -14.199], [-5.214, 8.107, -13.826], [-7.663, 8.616, -13.827], [-4.743, 5.636, -13.951], [-6.154, 13.045, -13.994], [-0.207, 7.12, -13.967], [-2.7, 7.516, -13.781], [-8.094, 11.241, -14.326], [-3.41, 9.932, -13.042], [-8.483, 13.748, -13.318], [-0.713, 0.87, -12.662], [0.969, 5.744, -12.214], [1.034, 3.219, -12.192], [-1.955, 4.919, -12.025], [-1.06, 7.861, -11.63], [-3.888, 7.705, -11.525], [-6.552, 7.98, -11.521], [-5.903, 11.542, -11.413], [-9.698, 11.554, -11.479], [-3.872, 9.797, -10.36], [0.094, 1.907, -10.43], [-7.797, 9.678, -10.324], [-7.644, 13.484, -10.382], [-3.966, 5.753, -10.258], [-0.104, 6.014, -10.186], [-1.884, 1.983, -8.999], [-2.004, 9.673, -8.882], [2.009, 2.01, -8.957], [-5.842, 9.625, -8.864], [-2.028, 5.788, -8.808], [-5.852, 13.51, -8.779], [-9.664, 11.659, -7.556], [1.954, 3.924, -7.592], [-5.802, 11.559, -7.486], [-5.808, 7.719, -7.512], [-1.982, 7.748, -7.508], [-1.916, 3.836, -7.513], [-3.861, 11.604, -6.125], [-7.757, 11.608, -6.136], [-3.878, 3.862, -6.15], [-3.88, 7.74, -6.122], [0.001, 0.012, -6.166], [0.029, 3.873, -6.159], [-7.738, 9.673, -4.788], [-7.738, 13.542, -4.788], [-3.869, 5.804, -4.788], [-3.869, 9.673, -4.788], [0.0, 1.935, -4.788], [0.0, 5.804, -4.788], [-1.935, 9.673, -3.42], [-5.804, 9.673, -3.42], [1.935, 5.804, -3.42], [-1.935, 5.804, -3.42], [-5.804, 13.542, -3.42], [-9.673, 13.542, -3.42], [-5.804, 7.738, -2.052], [-5.804, 11.608, -2.052], [-1.935, 3.869, -2.052], [-1.935, 7.738, -2.052], [-9.673, 11.608, -2.052], [1.935, 3.869, -2.052], [-3.869, 3.869, -0.684], [-3.869, 7.738, -0.684], [0.0, 0.0, -0.684], [0.0, 3.869, -0.684], [-7.738, 7.738, -0.684], [-7.738, 11.608, -0.684], [-3.869, 5.804, 0.684], [-3.869, 9.673, 0.684], [0.0, 1.935, 0.684], [0.0, 5.804, 0.684], [-7.738, 9.673, 0.684], [-7.738, 13.542, 0.684], [1.935, 5.804, 2.052], [-1.935, 5.804, 2.052], [-5.804, 13.542, 2.052], [1.935, 1.935, 2.052], [-5.804, 5.804, 2.052], [-5.804, 9.673, 2.052], [-1.935, 3.869, 3.42], [-1.935, 7.738, 3.42], [-9.673, 11.608, 3.42], [1.935, 3.869, 3.42], [-5.804, 7.738, 3.42], [-5.804, 11.608, 3.42], [0.0, 0.0, 4.788], [0.0, 3.869, 4.788], [-7.738, 7.738, 4.788], [-7.738, 11.608, 4.788], [-3.869, 3.869, 4.788], [-3.869, 7.738, 4.788], [-0.004, 1.935, 6.186], [0.033, 5.797, 6.174], [-7.771, 9.678, 6.167], [-7.752, 13.538, 6.175], [-3.848, 5.799, 6.149], [-3.881, 9.682, 6.161], [-5.832, 9.707, 7.492], [-1.917, 9.637, 7.477], [-5.83, 13.553, 7.539], [-1.908, 5.784, 7.508], [1.927, 1.973, 7.548], [1.945, 5.778, 7.586], [-5.748, 7.744, 8.793], [-9.748, 11.624, 8.912], [-1.937, 3.884, 8.92], [-1.91, 7.722, 8.869], [-5.876, 11.616, 8.943], [1.983, 3.84, 9.022], [-7.669, 7.658, 10.068], [-3.837, 7.751, 10.194], [-0.034, 3.836, 10.303], [-7.896, 11.657, 10.285], [-0.006, 7.762, 10.279], [-11.535, 11.594, 10.446], [-7.646, 9.585, 11.546], [0.071, 5.817, 11.658], [-4.072, 5.875, 11.634], [-3.859, 9.67, 11.667], [-7.774, 13.502, 11.882], [-0.04, 1.962, 11.877], [-5.755, 11.524, 12.461], [-2.054, 5.824, 12.734], [1.866, 3.757, 13.05], [-2.041, 8.63, 12.868], [-2.088, 3.066, 12.923], [-5.839, 7.853, 13.028], [-8.594, 10.372, 13.541], [-7.314, 13.164, 14.353], [-1.077, 7.165, 14.59], [-0.296, 1.997, 14.478], [-4.214, 9.896, 14.885], [-1.061, 4.6, 14.704], [-6.67, 10.552, 15.221], [-4.768, 12.3, 15.277], [-1.769, 9.498, 15.317], [1.159, 6.17, 15.389], [-8.02, 15.295, 15.653], [0.684, 3.723, 16.118], [2.019, 1.682, 15.469], [-3.583, 7.47, 15.357], [-3.256, 4.933, 15.79], [-9.292, 10.853, 15.82], [-6.049, 8.069, 16.09], [1.488, 5.318, 17.848], [-5.15, 10.618, 17.422], [-1.671, 3.808, 17.397], [-7.772, 9.603, 17.418], [-10.366, 12.147, 17.636], [-4.485, 6.324, 17.518], [2.302, 2.994, 17.854], [-3.248, 9.025, 17.49], [-1.161, 6.851, 17.545], [-7.136, 12.782, 17.558], [-0.157, 2.327, 18.885], [-6.069, 7.98, 18.66], [-3.15, 4.984, 19.231], [-9.084, 10.768, 19.405], [-5.596, 5.46, 19.658], [0.106, -0.246, 19.774], [-3.646, 7.387, 19.696], [2.102, 1.549, 19.979], [-2.68, 2.684, 20.018], [-8.49, 8.376, 19.589], [-0.759, 4.663, 19.759], [-6.634, 10.391, 19.623], [1.593, 4.048, 20.201], [-4.187, 9.817, 19.85], [-1.264, 6.948, 20.874], [-6.972, 12.865, 20.629], [-4.24, 5.713, 21.839], [-10.075, 11.488, 21.993], [-2.867, 8.629, 21.831], [2.834, 2.895, 22.077], [0.367, 5.17, 22.104], [-5.404, 11.085, 21.745], [-2.174, 4.385, 21.918], [-8.053, 10.094, 21.809], [-6.1, 7.954, 21.723], [-0.296, 2.128, 22.043]]}, "structure_relaxed_in_r2scan": {"lattice_angstrom": [[3.869, 3.869, 0.0], [-11.608, 11.608, 0.0], [6.854, -3.981, 38.074]], "species": ["Zn", "Zn", "Zn", "Zn", "Zn", "Zn", "Zn", "Zn", "Zn", "Zn", "Zn", "Zn", "Zn", "Zn", "Zn", "Zn", "Zn", "Zn", "Y", "Zn", "Zn", "Zn", "Y", "Y", "P", "P", "P", "P", "P", "P", "Al", "Al", "Al", "Al", "Al", "Al", "P", "P", "P", "P", "P", "P", "Al", "Al", "Al", "Al", "Al", "Al", "P", "P", "P", "P", "P", "P", "Al", "Al", "Al", "Al", "Al", "Al", "P", "P", "P", "P", "P", "P", "Al", "Al", "Al", "Al", "Al", "Al", "P", "P", "P", "P", "P", "P", "Al", "Al", "Al", "Al", "Al", "Al", "P", "P", "P", "P", "P", "P", "Al", "Al", "Al", "Al", "Al", "Al", "P", "P", "P", "P", "P", "P", "Al", "Al", "Al", "Al", "Al", "Al", "P", "P", "P", "P", "P", "P", "Al", "Al", "Al", "Al", "Al", "Al", "P", "P", "P", "P", "P", "P", "Y", "Zn", "Y", "Zn", "Zn", "Y", "Zn", "Zn", "Zn", "Zn", "Zn", "Zn", "Zn", "Zn", "Zn", "Zn", "Zn", "Zn", "Zn", "Zn", "Zn", "Zn", "Zn", "Zn", "Zn", "Zn", "Zn", "Zn", "Zn", "Zn", "Zn", "Y", "Y", "Zn", "Zn", "Zn", "Zn", "Zn", "Zn", "Zn", "Zn", "Zn", "Zn", "Zn", "Zn", "Zn", "Zn", "Zn", "Zn", "Zn", "Zn", "Zn", "Zn", "Zn", "Zn", "Zn", "Zn", "Y", "Y"], "cartesian_positions_angstrom": [[-2.387, 5.158, -14.976], [0.644, 2.246, -14.641], [-5.636, 10.602, -14.232], [0.086, 4.644, -14.291], [-10.681, 11.465, -14.366], [-1.714, 2.723, -14.201], [-5.24, 8.099, -13.85], [-7.706, 8.6, -13.853], [-4.811, 5.617, -14.008], [-6.219, 13.041, -13.928], [-0.267, 7.102, -13.966], [-2.745, 7.514, -13.743], [-8.114, 11.19, -14.318], [-3.408, 9.929, -13.108], [-8.66, 13.712, -13.649], [-0.76, 0.818, -12.717], [0.936, 5.709, -12.226], [0.987, 3.192, -12.271], [-1.967, 4.9, -12.026], [-1.076, 7.891, -11.641], [-3.932, 7.73, -11.508], [-6.581, 7.958, -11.559], [-5.878, 11.526, -11.4], [-9.692, 11.581, -11.514], [-3.871, 9.797, -10.32], [0.132, 1.907, -10.44], [-7.765, 9.675, -10.305], [-7.586, 13.47, -10.332], [-3.982, 5.767, -10.252], [-0.108, 6.037, -10.2], [-1.867, 1.984, -9.04], [-2.0, 9.668, -8.882], [2.044, 2.011, -8.968], [-5.821, 9.63, -8.856], [-2.036, 5.786, -8.839], [-5.813, 13.507, -8.771], [-9.643, 11.66, -7.55], [1.966, 3.93, -7.599], [-5.784, 11.561, -7.471], [-5.798, 7.718, -7.504], [-1.972, 7.738, -7.511], [-1.908, 3.835, -7.532], [-3.852, 11.604, -6.131], [-7.744, 11.608, -6.145], [-3.864, 3.858, -6.175], [-3.87, 7.738, -6.134], [0.01, 0.014, -6.184], [0.032, 3.875, -6.182], [-7.738, 9.673, -4.788], [-7.738, 13.542, -4.788], [-3.869, 5.804, -4.788], [-3.869, 9.673, -4.788], [0.0, 1.935, -4.788], [0.0, 5.804, -4.788], [-1.935, 9.673, -3.42], [-5.804, 9.673, -3.42], [1.935, 5.804, -3.42], [-1.935, 5.804, -3.42], [-5.804, 13.542, -3.42], [-9.673, 13.542, -3.42], [-5.804, 7.738, -2.052], [-5.804, 11.608, -2.052], [-1.935, 3.869, -2.052], [-1.935, 7.738, -2.052], [-9.673, 11.608, -2.052], [1.935, 3.869, -2.052], [-3.869, 3.869, -0.684], [-3.869, 7.738, -0.684], [0.0, 0.0, -0.684], [0.0, 3.869, -0.684], [-7.738, 7.738, -0.684], [-7.738, 11.608, -0.684], [-3.869, 5.804, 0.684], [-3.869, 9.673, 0.684], [0.0, 1.935, 0.684], [0.0, 5.804, 0.684], [-7.738, 9.673, 0.684], [-7.738, 13.542, 0.684], [1.935, 5.804, 2.052], [-1.935, 5.804, 2.052], [-5.804, 13.542, 2.052], [1.935, 1.935, 2.052], [-5.804, 5.804, 2.052], [-5.804, 9.673, 2.052], [-1.935, 3.869, 3.42], [-1.935, 7.738, 3.42], [-9.673, 11.608, 3.42], [1.935, 3.869, 3.42], [-5.804, 7.738, 3.42], [-5.804, 11.608, 3.42], [0.0, 0.0, 4.788], [0.0, 3.869, 4.788], [-7.738, 7.738, 4.788], [-7.738, 11.608, 4.788], [-3.869, 3.869, 4.788], [-3.869, 7.738, 4.788], [-0.011, 1.936, 6.184], [0.029, 5.796, 6.171], [-7.778, 9.678, 6.159], [-7.758, 13.538, 6.171], [-3.85, 5.795, 6.137], [-3.886, 9.68, 6.153], [-5.842, 9.704, 7.5], [-1.921, 9.631, 7.475], [-5.836, 13.544, 7.552], [-1.919, 5.775, 7.514], [1.921, 1.974, 7.562], [1.939, 5.773, 7.603], [-5.758, 7.728, 8.775], [-9.763, 11.622, 8.909], [-1.952, 3.88, 8.924], [-1.93, 7.714, 8.858], [-5.883, 11.609, 8.945], [1.97, 3.84, 9.027], [-7.67, 7.624, 10.07], [-3.862, 7.724, 10.202], [-0.046, 3.834, 10.32], [-7.907, 11.653, 10.291], [-0.038, 7.76, 10.287], [-11.546, 11.589, 10.474], [-7.636, 9.567, 11.482], [0.053, 5.812, 11.656], [-4.104, 5.855, 11.62], [-3.873, 9.648, 11.647], [-7.799, 13.485, 11.874], [-0.067, 1.971, 11.869], [-5.755, 11.523, 12.468], [-2.078, 5.881, 12.714], [1.834, 3.778, 13.062], [-2.064, 8.644, 12.914], [-2.129, 3.071, 12.962], [-5.857, 7.855, 13.04], [-8.357, 10.17, 13.582], [-7.344, 13.173, 14.333], [-1.121, 7.148, 14.601], [-0.295, 2.005, 14.426], [-4.211, 9.905, 14.879], [-1.05, 4.6, 14.688], [-6.621, 10.579, 15.273], [-4.77, 12.299, 15.303], [-1.788, 9.51, 15.34], [1.133, 6.072, 15.399], [-7.953, 15.328, 15.636], [0.519, 3.649, 16.242], [2.009, 1.761, 15.518], [-3.617, 7.489, 15.404], [-3.282, 4.908, 15.716], [-9.212, 10.901, 15.772], [-6.091, 8.081, 16.095], [1.438, 5.288, 17.857], [-5.077, 10.699, 17.418], [-1.814, 3.789, 17.423], [-7.758, 9.646, 17.407], [-10.301, 12.147, 17.638], [-4.419, 6.294, 17.523], [2.334, 3.012, 17.841], [-3.234, 9.023, 17.504], [-1.158, 6.835, 17.517], [-7.096, 12.808, 17.507], [-0.14, 2.35, 18.839], [-6.001, 8.017, 18.661], [-3.132, 5.011, 19.342], [-9.044, 10.798, 19.417], [-5.59, 5.516, 19.601], [0.136, -0.216, 19.73], [-3.6, 7.422, 19.666], [2.108, 1.572, 19.961], [-2.599, 2.681, 19.979], [-8.435, 8.405, 19.551], [-0.71, 4.691, 19.71], [-6.597, 10.408, 19.589], [1.619, 4.046, 20.163], [-4.16, 9.85, 19.835], [-1.186, 7.003, 20.804], [-6.978, 12.876, 20.573], [-4.245, 5.693, 21.823], [-10.061, 11.469, 21.924], [-2.818, 8.688, 21.768], [2.869, 2.917, 22.026], [0.372, 5.2, 22.041], [-5.405, 11.15, 21.679], [-2.16, 4.392, 21.87], [-8.073, 10.022, 21.765], [-6.072, 7.971, 21.674], [-0.252, 2.153, 21.983]]}}], "notes_on_the_results": {"notes": ["in cells 1, 2 and 3 the two interfaces together are rich in the semiconductor's anions, as the search could choose among a face's endings and add atoms; a real contact with fewer to draw on could have another barrier", "the search could add or remove atoms at the chemical potentials given, as if from a reservoir, and the interface energy includes what that gained; had the two crystals been their only source, with pure elements left over, the same cells would give 1.66 J/m², or less if those elements reacted in turn"]}, "run_times": ["structure search with the learned potential PET-MAD, 3 runs (145 to 212 atoms): 610 to 1,091 s each on 16 vCPUs (AMD EPYC).", "r²SCAN relaxation in our DFT code, 3 runs (145 to 212 atoms): 128 to 450 s each on 16 vCPUs (AMD EPYC).", "r²SCAN single point in our DFT code (145 atoms): 377 s on 16 vCPUs (AMD EPYC).", "r²SCAN single point in our DFT code (212 atoms): 113 s on 60 vCPUs (Intel Xeon).", "r²SCAN single point in our DFT code (185 atoms): 195 s on 16 vCPUs (AMD EPYC)."]}